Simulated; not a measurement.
{"molecule": "GeBr2I", "what": "The cross section and rate for the ionisation of dibromoiodogermyl radical by electrons, with its polarisability, in the gas", "formula": "Br2GeI", "about": "Each species is calculated as one molecule in vacuum, in its lowest form found. Molecules are chosen to fill series, and some have never been made.", "series": ["The ions of MBr2I, in the gas", "The ions of GeIX2, in the gas", "The ions of GeBr2X, in the gas", "The ions of GeBrₙI, in the gas", "The ions of GeBr₃₋ₙIₙ, in the gas", "The ions of GeBr2Iₙ, in the gas"], "method": {"structure": "The lowest form found of the neutral, a doublet, from starts that the learned potential OrbMol-v2 proposed. It was relaxed in ωB97X-D3(BJ), in PySCF.", "cross_section": "The binary-encounter-Bethe (BEB) model of Kim and Rudd (Phys. Rev. A 50, 3954), a formula with no fitted constant, on the binding and kinetic energies of Hartree–Fock orbitals from PySCF 2.15.1. Those are in def2-TZVP. The level with the largest share (90%) of the orbital that ωB97X-D3(BJ)'s ion lacks is moved to ωB97M-V's vertical ionisation energy, as is any that lies above that, and the others keep Hartree–Fock's energies, which are often too deep. The rates depend strongly on those levels, so they're rougher than the peak. It's the total over all the ions that a collision gives, but leaves out excitation followed by autoionisation. Orbitals of like energies are listed together. Atoms beyond Ne have that basis uncontracted, and SBKJC core potentials, after Huo and Kim (Chem. Phys. Lett. 319, 576). Ionisation from those cores is left out.", "on_G₀W₀'s_levels": "The same sum, on ωB97X-D3(BJ)'s orbitals in that basis, with their binding energies from PySCF's G₀W₀ (density-fitted, by analytic continuation), and with no level moved. Each estimates a band of the photoelectron spectrum, without spin–orbit coupling, though beyond about 20 eV a real band often breaks up into satellites. Levels that DFT puts deeper than 40 eV only keep DFT's energies, and are marked so. A level's make-up is Löwdin's, in the free atoms' orbitals. Each spin has levels of its own, which only roughly stand for the ion's multiplets.", "dipole_and_polarisability": "ωB97M-V without its VV10 term, in PySCF, with all electrons in x2c-TZVPPall and diffuse functions. The polarisability is the electronic part alone, from the dipole in small static fields."}, "checks_against_measurements": ["On 13 measured peak cross sections of main-group molecules (etchants, CO2 and halides of Si, Ga, Ge and Sn), BEB on Hartree–Fock's levels is off by a mean of 1.54 Å² (20.6%), and it misses the limits that were set beforehand (20% in values, 50% in their differences, and 85% of those with the right sign). Its mean signed error is -9.8%, and its largest is 3.71 Å². Its differences between related molecules are 38% off, and 10 of the 11 that are clearly not zero have the right sign. On those 13, BEB on G₀W₀'s levels is off by 22.7%, and misses the limits too. On 7 more (alcohols, oxides of nitrogen and C2H2), which are too few to judge, the two are off by 12.5% and 20.6%, or 16.1% and 19.5% with a rough value for SiMe4.", "The rates, and the cross sections away from the peak, aren't checked.", "On 240 measured photoelectron bands up to 20 eV, of 50 small closed-shell molecules with no metal (matched in order), G₀W₀ is off by a mean of 0.24 eV (1.6%) and at most 1.0 eV, which passes the limit of 3% that was set beforehand. On 58 measured first bands of closed shells, many with heavy atoms, G₀W₀ is off by a mean of 0.15 eV (1.3%) and at most 0.5 eV, which passes the limit of 3% that was set beforehand. Radicals' aren't checked.", "On 16 measured polarisabilities (of hydrides, halides, three metallocenes and OsO4), ωB97M-V is off by a mean of 0.31 Å³ (3.6%), which passes the limit of 6% that was set beforehand, as do its trends. It had no case like this one, so this counts as unchecked."], "vertical_ionisation_energy_eV": {"ωB97M-V": 8.81, "PBE0-D3(BJ)": 8.74, "r²SCAN-D4": 8.74, "B2GP-PLYP-D3(BJ)": 8.67, "CCSD(T)": 8.68}, "Hartree–Fock_orbitals_[binding_eV,kinetic_eV,electrons]": [[9.6, 16.7, 1, "moved to the ionisation energy"], [10.7, 14.2, 3], [10.9, 14.8, 1], [11.5, 18.2, 3], [11.7, 17.5, 1], [12.0, 17.1, 2], [12.4, 15.4, 1], [13.2, 14.5, 2], [13.5, 16.2, 1], [13.7, 14.6, 1], [14.1, 16.8, 1], [17.9, 12.9, 1], [19.1, 12.2, 1], [25.0, 10.0, 2], [28.2, 13.4, 2], [28.9, 11.7, 2]], "BEB_cross_section_Å²": {"10 eV": 0.154, "12 eV": 0.932, "15 eV": 3.75, "20 eV": 7.99, "30 eV": 12.8, "50 eV": 15.8, "70 eV": 15.7, "100 eV": 14.5, "200 eV": 10.7, "500 eV": 5.88, "1000 eV": 3.47}, "its_peak": {"eV": 58, "Å²": 15.9}, "BEB_rate_coefficient_for_Maxwellian_electrons_m³_per_s": {"kT = 2 eV": {"value": 5.9e-16, "with_the_methods'_highest_and_lowest_ionisation_energies": [5.9e-16, 6.1e-16]}, "kT = 3 eV": {"value": 4.7e-15, "with_the_methods'_highest_and_lowest_ionisation_energies": [4.7e-15, 4.7e-15]}, "kT = 5 eV": {"value": 2.8e-14, "with_the_methods'_highest_and_lowest_ionisation_energies": [2.8e-14, 2.9e-14]}, "kT = 10 eV": {"value": 1.3e-13, "with_the_methods'_highest_and_lowest_ionisation_energies": [1.3e-13, 1.3e-13]}}, "on_G₀W₀'s_levels": {"G₀W₀_levels_[binding_eV,kinetic_eV,electrons,make-up]": [[9.0, 17.3, 1, "32% Br 4p, 24% I 5p"], [10.2, 14.8, 3, "79% I 5p"], [10.4, 15.1, 1, "73% I 5p, 25% Br 4p"], [10.9, 18.2, 3, "88% Br 4p"], [11.1, 17.3, 1, "90% Br 4p"], [11.3, 17.1, 2, "83% Br 4p"], [11.8, 14.8, 1, "73% Br 4p"], [12.2, 14.3, 1, "63% Br 4p, 24% Ge 4p"], [12.6, 14.5, 1, "45% Br 4p, 27% I 5p"], [12.8, 16.3, 1, "68% Br 4p, 20% Ge 4p"], [12.9, 14.5, 1, "39% Br 4p, 34% I 5p"], [13.2, 16.7, 1, "72% Br 4p"], [16.7, 12.9, 1, "40% Ge 4s, 30% Br 4p"], [17.3, 12.5, 1, "45% Ge 4s, 26% Br 4p"], [21.7, 10.2, 2, "80% I 5s"], [24.2, 13.7, 2, "89% Br 4s"], [24.7, 11.8, 2, "79% Br 4s"]], "BEB_cross_section_Å²": {"10 eV": 0.124, "12 eV": 1.4, "15 eV": 4.74, "20 eV": 9.34, "30 eV": 14.6, "50 eV": 17.6, "70 eV": 17.4, "100 eV": 15.9, "200 eV": 11.6, "500 eV": 6.35, "1000 eV": 3.74}, "its_peak": {"eV": 56, "Å²": 17.7}, "BEB_rate_coefficient_for_Maxwellian_electrons_m³_per_s": {"kT = 2 eV": 7.5e-16, "kT = 3 eV": 5.8e-15, "kT = 5 eV": 3.4e-14, "kT = 10 eV": 1.5e-13}, "agreement": "Its first level, at 8.97 eV, is 1% above ωB97M-V's vertical ionisation energy without its spin–orbit shift. Its peak is 11% above that on Hartree–Fock's levels, and its rate at kT = 3 eV is 24% above theirs."}, "in_ωB97M-V": {"dipole_moment_D": 0.98, "mean_polarisability_Å³": 17.3}, "atoms_in_ωB97X-D3(BJ)_Å": "Ge 0.000 0.000 0.000; Br 1.695 -1.198 -0.982; Br 0.693 2.183 0.165; I -0.459 -0.906 2.272", "run_times": ["ωB97X-D3(BJ) relaxations of a neutral species, with its vibrations, and its single points in four functionals and with spin–orbit coupling, and its ions at that structure, its Hartree–Fock orbitals and its dipole in small fields, in PySCF (4 atoms): 876 s on 8 vCPUs (Intel Xeon).", "ωB97X-D3(BJ) single points of a neutral and its cation, with the neutral's Hartree–Fock orbitals and G0W0 levels, in PySCF (4 atoms): 148 s on 4 vCPUs (Intel Xeon)."]}